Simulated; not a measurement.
{"what": "The least recoil energy that knocks GaF off a surface, as in sputtering and in the ion step of plasma atomic layer etching", "surface": "a rearranged form of amorphous InGaZnO₄ with OH, then modified (added HF: 1 in the cell, or 0.9 per nm²)", "kick": "It's given to the group GaF, led by its Ga, along the outward normal. All its atoms get the same velocity, whereas a real collision usually hits one. Of a recoil of the Ga alone, only 79% would be the motion of the group as a whole, so its threshold could be quite different.", "series": "Other records change the material, its ending, the modifier, its coverage, the kicked atoms or the angle.", "method": "Born–Oppenheimer molecular dynamics in plane-wave PAW DFT, with r²SCAN in VASP, a cutoff of 400 eV and no dipole correction. It has Γ alone, Gaussian smearing of 0.08 eV, whose free energy it follows, and the PAW files F, Ga_d, H, In_d, O and Zn.", "search": "The kicked atoms are given one common velocity, and the rest start still, at 0 K. Velocity Verlet moves them on VASP's forces, with no thermostat and a time step that keeps each move under about 0.1 Å. As bonds stretch, the electrons are solved again from spin-polarised starts, and a lower state is taken. A trial near the threshold then goes back to about where that state became the lower. The energy that it still gains is added to the outward motion of the kicked atoms and their ligands. A trial ends once the leading atom has turned back, or has come clear, with whatever it carries, by 2.5 Å more than the covalent radii's sum and at least 4 Å, or by 0.8 Å less once it's over the whole slab and pulled by under 0.2 eV/Å. One that does neither in 1.6 ps or 700 steps, or that nears the slab's next image, counts as not leaving. One that is clear counts as leaving if it has energy to spare. That is its kinetic energy along the normal, less the binding that remains and the numerical drift of the total energy, of which a hot molecule, or one with atoms that weren't kicked, is charged only its rise's share. The binding comes from the slab and the fragment calculated apart, each neutral and as it stands. Kicks are tried until one that takes it off and one that doesn't lie within 6%. That assumes that a stronger kick never does less, which can fail where the atom runs into others or can take them with it. Where that seemed likely, a weaker kick was tried too.", "limits": "This is one site and one direction, and counts only the first flight. What leaves is taken to be neutral, and the electrons stay in their lowest state that was found. Their total spin is free to change, which a real flight may be too quick for, and would then cost more. There are no vibrations, which would spread the threshold, and no spin–orbit coupling, which would lower it for a heavy open-shell atom. It isn't the ion energy at which sputtering begins, since an ion passes on only part of its energy, and that has to be turned outwards.", "check_against_measurements": "Three thresholds in r²SCAN were checked against electron-beam damage. A threshold's largest part is the energy to free an atom, which was checked by 24 elements' cohesive energies, without zero-point or spin–orbit terms. In r²SCAN those are a mean of 0.36 eV (6%) off, and the differences between elements 0.51 eV (25%), of which 94% have the right sign. The three thresholds meet the marks that were set beforehand, and those differences miss theirs, of 20%. Neither check has a surface of this sort, so it's unchecked.", "slab": "Ga₁₂In₁₂Zn₁₂FH₁₅O₅₅, over 116 Å². The slab was cut from a glass that the learned potential PET-MAD-S 1.6 quenched from the melt, and that r²SCAN+rVV10 relaxed to zero stress. Its lower part is held, and carries three split water molecules. That potential placed the water, and annealed the slab, and r²SCAN+rVV10 then chose among several forms. This is one patch of 1.2 nm² of one glass, whose sites differ from each other and from other patches'. All that, and any count in its name, describes the surface as it was first made. A further search with nothing added, on learned potentials and then in DFT, found a rearranged form, which is the start here. Its energy against the first, in eV a cell, is -0.44 in r²SCAN+rVV10, -0.20 in RPBE and -0.43 in rev-vdW-DF2. Back bonds broken: 3 Ga–O, 2 In–O and 1 Zn–O. New ones: 2 In–O, 1 Ga–O and 1 Zn–O. A real surface needn't have this form. The modified layer is the lowest, in r²SCAN+rVV10 in our DFT code, of those that learned potentials proposed after 4,024 trial structures. A plasma leaves a layer that is less ordered, and often thicker. Its lattice is r²SCAN+rVV10's, from our DFT code. Its free atoms were relaxed in r²SCAN in VASP, to a largest force of 0.03 eV/Å.", "threshold_in_r²SCAN": {"eV": 13.6, "between_eV": [13.17, 13.96], "found": "as the middle of those two kicks, to within 2.9%", "the_Ga_leaves_just_above_it_as": "GaFO(OH)"}, "the_kicked_atoms": {"about": "In r²SCAN, before the kick. Bonds are judged by distance, up to 1.25 times the covalent radii's sum, but none is counted between a compound's cations, and only one for an H on a non-metal. Bader's charges scatter by about 0.1 e between like atoms.", "kicked_mass_Da": 88.7, "depth_of_the_Ga_under_the_highest_atom_Å": 1.7, "bonds_to_the_rest_Å": {"Ga–O": [1.86, 1.9, 1.9, 2.07]}, "bonds_within_the_group_Å": {"Ga–F": [1.86]}, "Bader_charges_e": {"the_kicked_Ga": 1.96, "the_whole_group": 1.17, "mean_of_the_atoms_that_hold_it": {"O": -1.29}}, "the_slab's_gap_on_these_k_points_eV": 2.23}, "frozen_removal_energy": {"about": "The energy to take the kicked atoms far away with every atom frozen, theirs and the slab's, as single points on the r²SCAN structure. The slab and the free atoms are each neutral, and each the lowest that a few starting spins led to. The other methods start from r²SCAN's electronic states, and only rVV10 has long-range dispersion. Nothing relaxes, so it's more than a desorption energy.", "eV": {"r²SCAN": 8.63, "r²SCAN+rVV10": 8.9, "PBEsol": 8.37, "RPBE": 6.65, "HSE06": 8.71}, "the_methods": "agree that it costs energy", "spread_eV": 2.26, "spread_%_of_r²SCAN's": 26.2, "moments_in_r²SCAN_μB": {"free GaF": 0, "the slab that is left": 2.0}}, "trials_in_r²SCAN": [{"kick_eV": 12.38, "outcome": "the Ga turned back", "after_fs": 331, "steps_calculated": 224, "highest_rise_of_the_group's_centre_Å": 4.62, "drift_of_the_total_energy_%_of_the_kick": 5.3}, {"kick_eV": 13.17, "outcome": "the Ga turned back", "after_fs": 354, "steps_calculated": 238, "highest_rise_of_the_group's_centre_Å": 5.58, "gained_by_changes_of_spin_state_eV": 0.03, "drift_of_the_total_energy_%_of_the_kick": 2.5}, {"kick_eV": 13.96, "outcome": "GaFO(OH) leaves", "after_fs": 216, "steps_calculated": 160, "highest_rise_of_the_group's_centre_Å": 5.86, "kinetic_energy_along_the_normal_eV": 1.9, "binding_that_remains_eV": 0.53, "spare_eV": 1.28, "gained_by_changes_of_spin_state_eV": 0.04, "drift_of_the_total_energy_%_of_the_kick": 1.4}, {"kick_eV": 15.48, "outcome": "GaFO(OH) leaves", "after_fs": 169, "steps_calculated": 116, "highest_rise_of_the_group's_centre_Å": 5.5, "kinetic_energy_along_the_normal_eV": 3.69, "binding_that_remains_eV": 0.67, "spare_eV": 2.89, "gained_by_changes_of_spin_state_eV": 0.01, "drift_of_the_total_energy_%_of_the_kick": 1.7}], "the_slowest_flight_that_left": {"about": "In r²SCAN, after the kick of 13.96 eV. The rise, the kinetic energy and the pull are along the normal, for the centre of mass of the kicked atoms with any ligands that hung on them, less any that have broken away. Their moment is that within the PAW spheres, which hold only part of it.", "columns": ["fs", "rise_Å", "kinetic_energy_eV", "the_cell's_potential_energy_eV", "pull_back_eV_per_Å", "moment_μB"], "rows": [[10.3, 0.56, 12.7, 1.13, 3.5, 0.0], [19.3, 1.01, 10.9, 2.38, 4.26, 0.0], [31.3, 1.56, 8.34, 3.9, 5.02, 0.0], [43.3, 2.03, 5.88, 5.09, 5.16, 0.0], [58.3, 2.52, 4.1, 6.41, 1.48, 0.0], [76.3, 3.04, 3.53, 6.93, 2.75, 0.0], [95.8, 3.51, 1.9, 7.31, 2.71, 0.0], [122.51, 4.02, 1.68, 8.3, -0.1, 0.0], [148.01, 4.53, 2.0, 8.38, -1.07, 0.0], [170.51, 5.01, 2.09, 8.59, 1.2, 0.01], [196.01, 5.51, 1.59, 9.26, -0.53, 0.0]], "hardest_pull_eV_per_Å": 5.33, "at_a_rise_of_Å": 1.87, "as_GaFO(OH)_comes_clear": {"angle_from_the_normal_deg": 21, "kinetic_energy_of_its_sideways_motion_eV": 0.29, "kinetic_energy_of_its_rotation_and_vibration_eV": 0.8, "kinetic_energy_of_the_slab_eV": 1.91, "largest_move_of_an_atom_of_the_slab_Å": 3.21}}, "tests_of_the_method": {"The frozen removal energy in r²SCAN on a shifted 2×2 mesh": {"eV": 8.65, "difference_eV": 0.02, "difference_%": 0.3}}, "structure": {"about": "In Å, with atoms counted from 0.", "cell": [[10.829, 0.0, 0.0], [0.318, 10.751, 0.0], [0.0, 0.0, 25.9]], "symbols": ["O", "O", "Zn", "Zn", "O", "In", "In", "O", "O", "O", "Zn", "O", "O", "In", "Ga", "Ga", "O", "O", "O", "O", "O", "Zn", "O", "In", "In", "O", "O", "O", "O", "In", "O", "In", "Zn", "O", "Ga", "Zn", "In", "O", "Zn", "O", "O", "H", "H", "O", "H", "H", "O", "H", "H", "In", "O", "O", "O", "O", "Ga", "O", "O", "Zn", "O", "O", "Ga", "O", "O", "O", "Ga", "Ga", "In", "Zn", "Zn", "In", "In", "Ga", "O", "O", "O", "Ga", "O", "O", "Zn", "Zn", "O", "O", "O", "O", "Ga", "Ga", "Ga", "O", "O", "O", "O", "H", "O", "O", "O", "O", "O", "O", "F", "H", "H", "H", "H", "H", "H", "H", "H"], "positions": [[8.868, 9.608, 3.05], [4.489, 2.702, 5.114], [3.717, 7.121, 3.902], [6.086, 3.032, 4.03], [6.423, 4.947, 3.963], [3.377, 4.463, 5.578], [2.622, 1.39, 5.402], [1.716, 3.176, 5.243], [3.888, 10.652, 4.162], [0.259, 7.92, 5.051], [0.766, 6.134, 4.088], [2.601, 5.678, 4.016], [10.501, 5.272, 5.447], [7.698, 0.346, 4.124], [4.83, 9.322, 5.173], [9.493, 8.29, 4.071], [5.386, 7.717, 4.442], [3.435, 8.628, 6.243], [8.09, 4.944, 6.619], [6.345, 10.305, 5.376], [8.415, 7.617, 5.45], [1.709, 9.127, 5.236], [9.246, 10.39, 5.787], [6.727, 6.307, 5.645], [10.23, 7.105, 6.838], [7.258, 2.042, 5.269], [2.184, 5.177, 7.183], [3.678, 0.929, 7.12], [9.913, 2.411, 6.734], [0.573, 3.853, 6.89], [4.987, 5.459, 6.582], [7.68, 9.351, 6.783], [4.381, 7.154, 7.381], [0.994, 0.127, 5.881], [10.218, 0.599, 6.681], [8.079, 2.971, 6.749], [5.629, 1.426, 6.6], [6.286, 7.765, 7.385], [2.419, 8.978, 7.968], [6.467, 2.804, 7.964], [10.09, 6.826, 2.95], [9.985, 6.903, 2.0], [9.552, 5.044, 5.396], [6.706, 1.677, 2.732], [6.159, 1.301, 2.038], [6.772, 5.285, 3.134], [2.513, 8.651, 3.381], [1.832, 8.44, 2.737], [3.297, 10.146, 3.561], [2.39, 5.43, 9.247], [0.569, 8.541, 7.809], [3.28, 7.386, 8.901], [10.407, 5.441, 8.217], [7.126, 5.723, 9.204], [10.279, 9.297, 9.096], [8.806, 8.288, 8.359], [6.581, 0.107, 7.986], [5.766, 4.628, 8.209], [2.838, 10.223, 9.396], [1.414, 2.176, 8.142], [2.857, 1.177, 8.747], [9.82, 0.323, 8.518], [3.505, 1.934, 10.301], [8.73, 3.053, 9.451], [8.73, 4.941, 8.75], [7.173, 7.592, 9.189], [7.25, 1.376, 9.416], [4.105, 8.676, 10.147], [9.416, 0.598, 12.025], [1.922, 2.504, 11.812], [10.638, 2.162, 9.43], [4.673, 3.305, 10.711], [8.206, 7.836, 11.037], [0.305, 1.202, 11.196], [10.244, 6.52, 12.733], [7.991, 3.635, 11.341], [7.899, 0.053, 10.88], [0.998, 3.905, 10.333], [10.327, 8.338, 12.238], [1.845, 10.242, 11.219], [6.407, 2.745, 10.887], [5.994, 8.766, 10.064], [9.176, 5.084, 10.9], [11.044, 9.194, 10.731], [8.403, 6.439, 12.258], [7.163, 9.367, 11.421], [0.175, 5.199, 11.56], [7.18, 4.993, 12.46], [9.586, -0.855, 13.295], [3.69, 3.738, 12.3], [1.764, 6.183, 11.138], [2.034, 7.095, 11.406], [8.898, 2.487, 12.505], [13.787, 8.593, 11.731], [0.533, 3.839, 12.934], [2.377, 0.658, 12.718], [4.321, 4.635, 9.525], [6.269, 9.594, 12.972], [7.726, 7.338, 13.734], [14.288, 8.706, 12.551], [3.454, 4.679, 12.318], [6.737, 4.86, 13.305], [9.723, 2.921, 12.807], [8.889, -0.965, 13.954], [0.666, 4.196, 13.823], [3.32, 0.499, 12.873], [6.536, 8.85, 13.54]], "held_atoms": [0, 1, 2, 3, 4, 5, 6, 7, 8, 9, 10, 11, 12, 13, 14, 15, 16, 17, 18, 19, 20, 21, 22, 23, 24, 25, 26, 27, 28, 29, 30, 31, 32, 33, 34, 35, 36, 37, 38, 39, 40, 41, 42, 43, 44, 45, 46, 47, 48], "kicked_atoms": [84, 98], "direction_of_the_kick": [0, 0, 1], "moves_of_over_0.2_Å_by_the_end_of_the_trial_at_13.96_eV": {"O 50": [0.0, -0.14, 0.15], "Ga 64": [-0.17, -0.01, -0.36], "In 66": [-0.07, 0.1, 0.17], "Zn 67": [-0.2, -0.01, 0.18], "Zn 68": [-0.06, -0.01, 0.21], "In 69": [0.11, -0.2, 0.03], "Ga 71": [0.01, 0.2, 0.11], "O 72": [-0.63, 0.73, 1.58], "O 74": [-0.69, 0.57, 3.81], "Ga 75": [0.27, 0.03, -0.09], "O 76": [-0.14, 0.27, 0.24], "Zn 78": [-1.01, 0.48, 0.79], "Zn 79": [-0.39, -0.26, 0.17], "O 80": [0.04, 0.27, 0.06], "O 82": [0.11, 0.03, 0.78], "O 83": [-0.47, -0.18, 0.29], "Ga 84": [1.03, -0.13, 5.95], "Ga 85": [-0.36, 0.32, 0.13], "Ga 86": [0.07, -0.31, -0.09], "O 87": [0.69, 0.37, 5.5], "O 88": [0.42, 0.32, 0.39], "O 89": [0.05, -0.11, 0.17], "O 90": [-0.59, 0.16, -0.32], "H 91": [-1.25, 0.15, -0.59], "O 93": [-0.16, -0.03, 0.18], "O 94": [0.32, 0.11, 0.06], "O 95": [-0.12, -0.23, -0.03], "O 96": [0.0, 0.23, 0.15], "O 97": [-0.94, 0.99, -0.77], "F 98": [3.14, -1.39, 5.55], "H 99": [-0.18, 0.15, 0.15], "H 100": [0.76, -1.13, 0.99], "H 101": [0.88, -0.16, 5.32], "H 102": [-0.35, 0.03, 0.4], "H 103": [0.86, 0.64, 0.64], "H 104": [0.76, 0.19, -0.19], "H 105": [-0.13, -0.36, -0.23], "H 106": [-1.09, 2.69, -1.37]}}, "run_times": ["r²SCAN relaxation in VASP (107 atoms): 767 s on 32 vCPUs (AMD EPYC).", "single point in VASP (r²SCAN), 6 runs (102 to 107 atoms): 115 to 762 s each on 32 vCPUs (AMD EPYC, Intel Xeon).", "single points of a free atom or molecule in VASP, in several spin states (r²SCAN), 3 runs (2 to 5 atoms): 71 to 185 s each on 16 vCPUs (AMD EPYC, Intel Xeon).", "a leg of a r²SCAN trajectory in VASP, 17 runs (107 atoms): 1,223 to 5,329 s each on 32 vCPUs (AMD EPYC, Intel Xeon).", "single points in VASP (r²SCAN, r²SCAN+rVV10, PBEsol, RPBE), 2 runs (105 to 107 atoms): 218 to 1,137 s each on 32 vCPUs (AMD EPYC).", "single points of a free atom or molecule in VASP, in several spin states (r²SCAN, r²SCAN+rVV10, PBEsol, RPBE) (2 atoms): 82 s on 16 vCPUs (AMD EPYC).", "r²SCAN single point in VASP, with Bader's charges by critic2 (107 atoms): 158 s on 32 vCPUs (AMD EPYC).", "single points in VASP (r²SCAN, HSE06), 2 runs (105 to 107 atoms): 961 to 2,708 s each on 32 vCPUs (AMD EPYC, Intel Xeon).", "single points of a free atom or molecule in VASP, in several spin states (r²SCAN, HSE06) (2 atoms): 122 s on 16 vCPUs (AMD EPYC)."]}